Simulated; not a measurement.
{"formula": "GaPaBr6", "space_group": "C2/m", "property": "band gap", "method": {"name": "HSE06, without phonons or spin–orbit coupling, but for the values that name the coupling", "program": "dft", "known_error": "In our three tests on gaps that end in an empty f level, HSE06 without spin–orbit coupling lay 0 to 1.1 eV above the measured optical gap."}, "notes": ["HSE06's band edges were sought on its k-mesh, at points where the ground state's bands lie at or near their edges, and where its own levels pointed to a narrower gap. So a place that symmetry doesn't fix is usually taken from those bands, and is only rough.", "The change that spin–orbit coupling makes to the gap is from HSE06 made self-consistent with it.", "Coordinates of k are in the reciprocal axes of the conventional cell.", "The remaining notes are on the crystal's structure and ground state.", "Few compounds of Pa have been made, so a missing competing phase is likelier than usual."], "structure": {"cell": {"a": 7.246, "b": 11.393, "c": 7.058, "beta": 106.07}, "sites": [["Ga", "2a", 0, 0, 0], ["Pa", "2d", 0, 0.5, 0.5], ["Br", "4i", 0.2445, 0, 0.7153], ["Br", "8j", 0.2124, 0.3348, 0.7423]], "relaxed_in": "r²SCAN+rVV10", "starting_structure": "a calculated one from the Alexandria database"}, "values": {"band_gap_eV": 2.36, "gap_type": "indirect", "valence_top_at": "near k = (0, 0.26, 0.5)", "conduction_bottom_at": "Γ", "least_direct_gap_eV": 2.41, "least_direct_gap_at": "near k = (0, 0.33, 0.5)", "band_gap_with_spin_orbit_eV": 2.17, "least_direct_gap_with_spin_orbit_eV": 2.22}, "ground_state": {"method": "r²SCAN+rVV10", "program": "dft", "energy_above_hull_meV_per_atom": 53, "band_gap_eV": 1.41, "band_gap_with_spin_orbit_eV": 1.25, "magnetic_order": "none"}, "run_times": {"this_property": ["HSE06 single point with band energies, 2 runs (8 atoms): 36 s (18 k-points, bands at 2 k-points) and 2.2 min (63 k-points, bands at 8 k-points) on 16 vCPUs.", "HSE06+SOC single point with band energies (8 atoms, 18 k-points, bands at 2 k-points): 2.1 min on 16 vCPUs (AMD EPYC).", "Together these used 79 vCPU-minutes."]}}